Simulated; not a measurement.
{"formula": "HfTiPd4Al2", "space_group": "P-6m2", "property": "Bader charges", "method": {"name": "r²SCAN, with Bader's analysis of the density", "program": "our DFT code", "known_error": "In our tests on over 100 crystals, our DFT code's and VASP's mean charges of an element differed by 0.01 e in the median, and by about 0.3 e at most, in perchlorates, where our DFT code's match a calculation with all the electrons."}, "notes": ["Sites are numbered by element in the order of the structure's list, and are given only where an element's atoms differ by 0.05 e or more.", "A Bader charge is not an oxidation state: in a salt it's usually smaller, and in an alloy it also counts how the atoms share the space.", "Our own script averages the atoms' charges, and gives any maximum of the density on a bond between two like atoms of a non-metal or metalloid to those atoms.", "Electrons between the atoms, as in an electride, count as an atom's unless the density has a maximum there.", "The values leave out spin–orbit coupling."], "structure": {"cell": {"a": 4.236, "c": 8.393}, "sites": [["Hf", "1a", 0, 0, 0], ["Ti", "1d", "1/3", "2/3", 0.5], ["Pd", "2g", 0, 0, 0.3394], ["Pd", "2h", "1/3", "2/3", 0.1669], ["Al", "2i", "2/3", "1/3", 0.2641]], "relaxed_in": "r²SCAN", "starting_structure": "a calculated one from the Open Quantum Materials Database"}, "values": {"mean_charges_e": {"Hf": 1.84, "Ti": 1.53, "Pd": -1.71, "Al": 1.72}, "charges_of_unlike_sites_e": {"Pd1": -1.76, "Pd2": -1.65}, "mean_basin_volumes_Å3": {"Hf": 13.9, "Ti": 10.8, "Pd": 22.5, "Al": 7.8}}, "ground_state": {"method": "r²SCAN", "program": "our DFT code", "energy_above_hull_meV_per_atom": 36, "magnetic_order": "none"}, "run_times": {"this_property": ["Our DFT code, r²SCAN single point with Bader charges (8 atoms, 864 k-points): 34 s on 4 vCPUs (AMD EPYC)."]}}